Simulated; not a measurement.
{"property": "migration barrier of a dopant or an impurity", "host": "SnO", "host_structure": "tetragonal", "guest": "N", "defect": "interstitial N", "charge": -1, "unpaired_electrons": 0, "choice_of_charge": "A rough first look in r²SCAN tried the charges +3, +1, −1 and −3, and set aside +3 and +1, for which it had no lowest form that held its carriers. This one was taken as the lowest of the rest over part of the gap. It needn't be the stable one at a given Fermi level.", "definition": "The highest point of the lowest path that was found on which the guest can travel without end in at least one direction, counted from the defect's lowest form (a form is a relaxed local minimum), at a fixed charge and spin. As for diffusion in equilibrium, the path needn't pass through that form, though a guest that starts there has to get out of it first. The guest may take a host atom's site while that atom stays beside it (within 3.3 Å for the lowest form, unless the path has a lower one, and about 4.7 Å on the way, or 0.3 Å more in the larger cell). It leaves out the energy to form the defect, and any trapping at others.", "method": "Plane-wave PAW DFT in our DFT code, on the host's r²SCAN lattice, with the supercell fixed and all atoms free. Forms were relaxed from many starts and joined by climbing-image elastic bands, in r²SCAN at 420 eV, in 64 sites with one mean-value k-point. The search then went on from its low forms and hops in 216 sites with one mean-value k-point. In all it took 130 relaxations and 103 bands in r²SCAN. r²SCAN's barrier is from single points on the deciding structures, at 520 eV with 2×2×2 k-points. HSE06's adds to each of those the change from r²SCAN to HSE06 in the 64-site cell, where both relaxed the forms and the bands. HSE06 had no search of its own. The barrier has no spin polarisation. Single points at 420 eV, with the searches' k-points, then tested the lowest form and the highest saddle against r²SCAN's triplet and, if that lay under 2.5 eV above, against a start with opposite spins. Warnings about magnetism can come from those. A charged cell has a uniform background, and no correction, which would nearly cancel in a barrier. There is no zero-point, thermal, spin–orbit or added dispersion term.", "known_errors": "Against measured barriers of interstitials, r²SCAN missed 13 in covalent semiconductors, mostly silicon, by 0.11 eV on average (at worst 0.75 too low); 5 of H, Li and He in TiO₂, SnO₂ and In₂O₃ by 0.42 eV on average (at worst 1.15 too low); and 10 loosely measured ones, most in nitrides, by 0.43 eV on average (at worst 1.15 too low). HSE06 did about as well. None was of a halogen or in HfO₂, ZrO₂ or Al₂O₃, and a measured barrier can include trapping or be along a harder direction. The search can miss a lower form or path. A second one, with other random starts and twice the effort, moved 3 of 97 barriers by over 0.1 eV. VASP, on the same structures, came within 0.02 eV of 18 r²SCAN barriers of closed-shell defects in hosts with a gap, on average, and 0.11 at worst.", "doubts": ["Some of these results are doubtful; see the notes after them."], "migration_barrier_eV": {"r2SCAN": 1.44, "HSE06": 1.62}, "r2SCAN_barrier_is_for_travel": "within the (0 0 1) plane", "directions": {"about": "These are r²SCAN's as relaxed, and those by extent count from form A. Directions and planes are in the conventional cell, and stand for their equivalents, which together may span more dimensions than one path does. All but the lowest had a lighter search, and so are upper bounds.", "r2SCAN_barriers_by_extent_of_travel_eV": {"within the (0 0 1) plane": 1.44, "in all three dimensions": 2.49}, "if_it_never_rests_on_a_host_site": {"r2SCAN_barrier_eV": 1.25, "from_a_form_whose_r2SCAN_energy_is_eV": 0.18, "which_is": "N between the sites. Nearest to the guest are 1 Sn at 1.97 Å and 2 Sn at 2.22 Å."}}, "path": {"about": "Structures and energies here are r²SCAN's as relaxed, before the final single points, and energies count from form A. A letter stands for all of a form's copies by symmetry, and a hop may be taken either way. Up to five of the lowest forms are listed, with those on the path. Other atoms than those named may lie well off their sites.", "forms": {"A": {"r2SCAN_energy_eV": 0.0, "is": "N on a site of O, with a displaced O atom 2.9 Å from it. Nearest to the guest are 4 Sn at 2.13 to 2.18 Å."}, "B": {"r2SCAN_energy_eV": 0.01, "is": "N on a site of O, with a displaced O atom 3.1 Å from it. Nearest to the guest are 4 Sn at 2.15 to 2.16 Å."}, "C": {"r2SCAN_energy_eV": 0.18, "is": "N between the sites. Nearest to the guest are 1 Sn at 1.97 Å and 2 Sn at 2.22 Å."}, "D": {"r2SCAN_energy_eV": 2.02, "is": "N 0.4 Å from a site of O, with a displaced O atom 1.5 Å from it. Nearest to the guest are 1 O at 1.47 Å."}, "E": {"r2SCAN_energy_eV": 2.2, "is": "N 0.7 Å from a site of O, with a displaced O atom 1.4 Å from it. Nearest to the guest are 1 O at 1.44 Å and 2 Sn at 2.06 to 2.08 Å."}}, "hops": [{"hop": 1, "between": ["C", "C"], "largest_moves": "N by 2.2 Å", "r2SCAN_energies_along_it_eV": [0.19, 0.35, 1.12, 1.44, 0.68, 0.28, 0.18], "is_the_highest": true}, {"hop": 2, "between": ["C", "C"], "largest_moves": "N by 0.6 Å", "r2SCAN_energies_along_it_eV": [0.19, 0.21, 0.26, 0.21, 0.18]}], "a_sequence_of_hops_that_repeats": [1, 2], "at_the_highest_saddle": "Nearest to the guest are 3 Sn at 2.05 to 2.26 Å.", "r2SCAN_top_of_the_lowest_path_found_that_passes_through_A_as_relaxed_eV": 2.49}, "r2SCAN_as_relaxed_by_sites_in_the_supercell_eV": {"64": 1.47, "216": 1.44, "64, for the larger cell's form and saddle": 1.47}, "structures": {"about": "The cells are the host's r²SCAN ones. The atoms are those within 4.5 Å of the guest, in Å from it, as r²SCAN relaxed them. The saddle needn't lie beside the lowest form.", "space_group": "P4/nmm (129)", "conventional_cell_ang": [[3.808, 0.0, 0.0], [0.0, 3.808, 0.0], [0.0, 0.0, 4.94]], "supercell_ang": [[-11.423, 11.423, 0.0], [-11.423, -11.423, 0.0], [11.423, 0.0, 14.819]], "lowest_form": ["N 0.00 0.00 0.00", "Sn 0.25 1.64 1.34", "Sn -1.80 0.05 -1.17", "Sn 0.06 -1.85 1.12", "Sn 1.86 0.04 -1.14", "O -1.90 -2.00 -0.02", "O 2.00 -1.92 -0.07", "O 1.96 2.02 0.05", "O -2.04 1.98 -0.20", "O 1.78 0.24 2.23", "O -3.74 -0.04 0.03", "O 0.09 -3.83 -0.11", "O 3.84 0.07 -0.02", "O 0.01 3.98 -0.16", "Sn -1.87 0.01 3.74", "Sn 0.06 -1.88 -3.80", "Sn 0.02 1.94 -3.80", "Sn -3.70 1.94 1.09", "Sn -3.74 -1.92 1.11", "Sn 3.79 -1.82 1.14", "Sn -1.85 -3.79 -1.19", "Sn 1.91 3.82 -1.16", "Sn 1.99 -3.78 -1.19", "Sn -1.87 3.85 -1.18", "Sn 3.84 1.92 1.16"], "highest_saddle": ["N 0.00 0.00 0.00", "Sn 1.29 -0.81 1.37", "Sn -0.68 1.08 -1.64", "Sn -1.99 -0.68 0.83", "O -0.58 -0.95 2.50", "O 1.28 1.06 2.48", "O -0.72 -0.82 -2.78", "O 1.19 1.11 -2.68", "Sn -0.62 -2.71 -1.56", "Sn 1.28 2.88 1.14", "O -2.42 1.05 2.10", "Sn 3.14 1.07 -1.52", "Sn -0.67 1.09 3.48", "O -0.61 2.99 2.31", "O 1.38 -2.74 2.32", "O 1.28 -2.66 -2.73", "O 3.21 -0.76 2.31", "Sn -2.45 3.02 1.07", "O -2.62 1.10 -3.00", "Sn 1.24 -0.79 -3.87", "O -0.65 3.08 -2.84", "O 3.15 -0.75 -2.74", "Sn 3.14 -2.64 -1.52"]}, "notes_on_the_results": {"doubts": ["In r²SCAN a form with the displaced host atom further from the guest, or the host further rearranged, lies up to 0.5 eV below the lowest compact form. It isn't the zero here, so the barrier may be too low by that much, or the defect may break up before it travels."]}, "warnings_in_any_run_including_those_set_aside": {"cutoff_below_recommended": "The cutoff of 420 eV is below the recommended 500 eV.", "lost_moment": "An atom or the cell lost its initial magnetic moment.", "neb_end_point": "The last end point has a residual force of 0.0684 eV/Å, so the barrier from this end point is underestimated.", "barrier_in_doubt": "The path is highest at an end point, so it has no barrier, to the accuracy of force_tolerance."}, "run_times": ["a first look at one charge, with several r²SCAN relaxations side by side, in our DFT code (65 atoms): 258 s on 16 vCPUs (AMD EPYC).", "a stretch of the search, which is many r²SCAN relaxations and elastic bands, in our DFT code, 3 runs (65 to 217 atoms): 4,315 to 8,017 s each on 16 vCPUs (AMD EPYC).", "r²SCAN single point, in our DFT code, 2 runs (65 atoms): 11 to 19 s each on 16 vCPUs (AMD EPYC).", "r²SCAN single point, at the higher cutoff and on the finer mesh, in our DFT code, 5 runs (217 atoms): 334 to 444 s each on 16 vCPUs (AMD EPYC).", "relaxations in r²SCAN and then in HSE06, in our DFT code, 3 runs (65 atoms): 77 to 105 s each on 16 vCPUs (AMD EPYC).", "elastic bands in r²SCAN and then in HSE06, with their ends' relaxations, in our DFT code, 2 runs (65 atoms): 500 to 596 s each on 16 vCPUs (AMD EPYC).", "HSE06 single point, in our DFT code (65 atoms): 57 s on 16 vCPUs (AMD EPYC).", "r²SCAN single points that test a closed shell against spin-polarised states, in our DFT code (217 atoms): 729 s on 16 vCPUs (AMD EPYC).", "r²SCAN and HSE06 single points that test a closed shell against spin-polarised states, in our DFT code, 2 runs (65 atoms): 342 to 369 s each on 16 vCPUs (AMD EPYC)."]}